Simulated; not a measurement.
{"formula": "Cs2VW3O12", "space_group": "R-3m", "property": "electric field gradients and quadrupole couplings", "method": {"name": "r²SCAN+U (U = 1 eV on V and 3 eV on W)", "program": "dft", "known_error": "In our tests on 74 crystals, none a known magnet or with a U, 83 quadrupole couplings lay typically 10% from the measured ones, but small ones can be far off, and in four salts with nearly degenerate d orbitals Fe's Mössbauer splittings were mostly 1.6 to 3 times too large."}, "notes": ["The gradients are for atoms at rest. Vzz is the tensor's principal value of largest size. A coupling is the size of eQVzz/h, for the isotope's tabulated quadrupole moment Q (Stone, IAEA, INDC(NDS)-0833, 2021). A site's number counts its element's sites in the structure's order.", "Spin–orbit coupling is left out, which can move the gradients at and beside W. In our tests it moved some heavy elements' by next to nothing, and Bi's in Bi₂Se₃ by over half.", "We haven't compared a gradient at W with measurement, so the known error doesn't cover it.", "The remaining notes are on the crystal's structure and ground state.", "r²SCAN+U can choose the wrong magnetic order, or give one to a crystal that really has none.", "A U can give moments to a compound with one d electron that really has none, as it does the metal SrVO₃, and VO₂, whose ions really pair."], "caution": "Some of these results are doubtful; see the notes after them.", "values": {"sites": {"Cs": {"Vzz_1e21_V_per_m2": 0.83, "asymmetry": 0.18, "isotope": "133Cs", "quadrupole_coupling_size_MHz": 0.069, "highest_NQR_line_MHz": 0.015}, "V": {"Vzz_1e21_V_per_m2": 8.84, "asymmetry": 0.16, "Vzz_axis": "at 44° to its shortest bond (to O)", "isotope": "51V", "quadrupole_coupling_size_MHz": 11.1, "highest_NQR_line_MHz": 2.38}, "W": {"Vzz_1e21_V_per_m2": -36.2, "asymmetry": 0.19}, "O1": {"Vzz_1e21_V_per_m2": 2.35, "asymmetry": 0.22, "isotope": "17O", "quadrupole_coupling_size_MHz": 1.45, "highest_NQR_line_MHz": 0.432}, "O2": {"Vzz_1e21_V_per_m2": -3.78, "asymmetry": 0.96, "isotope": "17O", "quadrupole_coupling_size_MHz": 2.34, "highest_NQR_line_MHz": 0.623}}}, "structure": {"cell": {"a": 7.274, "c": 17.556}, "sites": [["Cs", "6c", 0, 0, 0.3705], ["V", "3a", 0, 0, 0], ["W", "9d", 0.5, 0, 0.5], ["O", "18h", 0.122, 0.878, 0.9349], ["O", "18h", 0.1234, 0.8766, 0.1894]], "relaxed_in": "r²SCAN+U (U = 1 eV on V and 3 eV on W)", "starting_structure": "a calculated one from the Alexandria database"}, "ground_state": {"method": "r²SCAN+U", "program": "dft", "energy_above_hull_meV_per_atom": 9, "magnetic_order": "ferromagnetic", "kind_of_order_is_decided_in_this_method": false}, "notes_on_the_results": {"notes": ["By Löwdin's projections, V's d orbitals hold 3.09 electrons, and dxy + dx²−y² − (dxz + dyz)/2 − dz² is +0.59, with z along the axis of Vzz. These counts move charge from anions to cations, so they compare only between sites with like neighbours, and to about 0.03 electron. A positive imbalance makes Vzz more positive, but uneven p orbitals, which aren't counted, often outweigh it.", "The gradients are those of the magnetic state, whose order, uneven filling of the orbitals or slight distortion can give a site a gradient or an asymmetry that the structure's symmetry forbids. Where it makes a site's atoms differ, the largest is given. Vzz runs from −36.2 to −27.2 at W and from −3.78 to +3.56 at O2. An NQR line leaves out the hyperfine field of that order, which would split it.", "Where the asymmetry is near 1, Vzz's sign and axis say little.", "The remaining notes are on the crystal's structure and ground state.", "The magnetic order is undecided, since the lowest states are too close to rank with confidence. The spins lie 7.2 Å or more apart and hardly couple, so they would be paramagnetic at all but the lowest temperatures.", "The gap depends on the order: in r²SCAN+U and on the same k-points, another state, with opposed spins and no net moment, has a gap that is 0.12 eV wider.", "The electrons with a U may settle in several states, and this is the lowest that a search found in this cell."]}, "run_times": {"this_property": ["r²SCAN+U single point with electric field gradients (18 atoms, 180 k-points, spin-polarised): 47 s on 16 vCPUs (Intel Xeon).", "r²SCAN+U single point (18 atoms, 180 k-points, spin-polarised): 49 s on 16 vCPUs (Intel Xeon).", "Together these used 26 vCPU-minutes."]}}